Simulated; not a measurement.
{"formula": "La2YMg6", "space_group": "P6/mmm", "property": "optical response and colour of a metal", "method": {"name": "r²SCAN", "program": "dft", "known_error": "In our tests on 21 metals, its reflectance near 633 nm missed the measured one by 4 percentage points in the median, but by 19 to 28 in copper, TiN and AuAl₂, and in an earlier test by 38 in VN."}, "notes": ["The spectrum is that of independent particles, without local fields or spin–orbit coupling. The free electrons' damping isn't calculated, but taken as 0.1 eV. The transitions between bands are smeared by 0.1 eV, and their lifetimes, which would smooth peaks and dips, are left out.", "A reflectance is a flat surface's at normal incidence, and the colour is that of its mirror reflection in daylight. They and ε are means over polarisations. The film is free-standing and has that mean ε, and the sunlight is AM1.5G. The sphere is far smaller than the wavelength, and a value for a range is a mean over photon energy. The dip is the lowest clear local minimum from 390 to 750 nm, and its place is only rough.", "r²SCAN misplaces the f levels of La, so the transitions from or to them are unreliable.", "The lowest plasmon is taken as the first energy at which ε₁ rises through zero with an ε₂ under 2, or under 5 if that zero is sharp. The strongest peak of energy loss can lie far higher. Over 8 eV ε₁ often grazes zero, so the plasmon can be many eV wide, and another zero could have counted. Its energy hasn't been tested against measurement."], "structure": {"cell": {"a": 9.245, "c": 3.375}, "sites": [["La", "2c", "1/3", "2/3", 0], ["Y", "1a", 0, 0, 0], ["Mg", "6k", 0.3276, 0, 0.5]], "relaxed_in": "r²SCAN", "starting_structure": "a calculated one from the Alexandria database"}, "values": {"unscreened_plasma_energy_of_free_electrons_eV": 3.47, "least_unscreened_plasma_energy_over_polarisations_eV": 2.76, "polarisation_of_plasmon_and_onset": "along c", "lowest_plasmon_eV": 11.36, "interband_onset_eV": null, "reflectance_percent": {"450 nm": 65, "550 nm": 70, "633 nm": 66, "650 nm": 66}, "permittivity_at_633_nm": {"ε1": -12, "ε2": 18}, "dip_in_reflectance": {"wavelength_nm": 690, "reflectance_percent": 65}, "interband_ε2": {"0.5 eV": 75, "0.75 eV": 54, "1 eV": 45, "1.25 eV": 36, "1.5 eV": 27, "2 eV": 17, "3 eV": 7.4, "5 eV": 4.7}, "plasmonic_quality_−ε1/ε2_at_633_nm": 0.65, "colour_CIELAB": {"L*": 86, "a*": -2, "b*": 3, "C*": 4}, "sunlight_absorbed_by_an_opaque_piece_percent": 33, "daylight_through_a_10_nm_film_percent": 27, "width_of_hyperbolic_range_eV": 0.0, "absorption_of_a_small_sphere_in_water_um2_per_um3": {"400 to 700 nm": 19, "700 to 1350 nm": 4.7}, "mean_interband_ε2_from_800_to_2500_nm": 46}, "ground_state": {"method": "r²SCAN", "program": "dft", "energy_above_hull_meV_per_atom": 41, "magnetic_order": "none"}, "notes_on_the_results": {"notes": ["The free electrons' plasma energy is 3.47 eV (2.8 across c and 4.6 along c). The plasmon is given for light polarised along c, where the crystal conducts best. With the transitions between bands, the lowest plasmon lies at 11.36 eV, where that polarisation's ε₁ rises through zero and ε₂, with the free electrons' part, is 0.11.", "Up to 8 eV, the mean ε₂ of the transitions between bands has a local peak of 6.2 at 4.2 eV. For light polarised along c, the ε₂ of the transitions between bands is already over 1 at 0.3 eV, the lowest energy that is looked at, so no onset is given. A clear window, in which it stays under 1 just above the plasmon, is looked for only where the plasmon lies under 5 eV.", "At 633 nm, by axis, ε is −3.9 + 20i across c and −27 + 14i along c. Depending on the polarisation, it reflects 58% across c and 84% along c, a contrast of 27 points by the unrounded values.", "Between 0.5 and 5 eV, a small sphere of it in water absorbs with its most prominent peak at 3.56 eV, where its cross-section for each volume is 81 μm² per μm³ and ε is −4.5 + 4.1i for the polarisation that absorbs most. By 5 eV that cross-section has risen further, to 117. The sphere's plasmon needs ε₁ near −3.5 and a small ε₂."]}, "run_times": {"this_property": ["r²SCAN single point with independent-particle optics (9 atoms, 325 k-points, 147 bands, k·p interpolation between the k-points): 1.9 min on 4 vCPUs (AMD EPYC)."]}}